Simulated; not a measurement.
{"formula": "La4SbP2O", "space_group": "Cmcm", "property": "Bader charges", "method": {"name": "r²SCAN+rVV10, with Bader's analysis of the density", "program": "our DFT code", "known_error": "In our tests on over 100 crystals, our DFT code's and VASP's mean charges of an element differed by 0.01 e in the median, and by about 0.3 e at most, in perchlorates, where our DFT code's match a calculation with all the electrons."}, "notes": ["Sites are numbered by element in the order of the structure's list, and are given only where an element's atoms differ by 0.05 e or more.", "A Bader charge is not an oxidation state: in a salt it's usually smaller, and in an alloy it also counts how the atoms share the space.", "Our own script averages the atoms' charges, and gives any maximum of the density on a bond between two like atoms of a non-metal or metalloid to those atoms.", "Electrons between the atoms, as in an electride, count as an atom's unless the density has a maximum there.", "The values leave out spin–orbit coupling."], "values": {"mean_charges_e": {"La": 1.69, "Sb": -1.74, "P": -1.82, "O": -1.38}, "charges_of_unlike_sites_e": {"La1": 1.62, "La2": 1.79, "La3": 1.68}, "mean_basin_volumes_Å3": {"La": 23.3, "Sb": 48.0, "P": 33.1, "O": 14.4}}, "structure": {"cell": {"a": 4.281, "b": 14.099, "c": 14.713}, "sites": [["La", "4a", 0, 0, 0], ["La", "4c", 0, 0.4247, 0.25], ["La", "8f", 0, 0.2639, 0.6223], ["Sb", "4c", 0, 0.1053, 0.25], ["P", "8f", 0, 0.366, 0.0561], ["O", "4c", 0, 0.8377, 0.25]], "relaxed_in": "r²SCAN+rVV10", "starting_structure": "a calculated one from the Alexandria database"}, "ground_state": {"method": "r²SCAN+rVV10", "program": "our DFT code", "energy_above_hull_meV_per_atom": 24, "magnetic_order": "none"}, "run_times": {"this_property": ["Our DFT code, r²SCAN+rVV10 single point with Bader charges (16 atoms, 192 k-points): 27 s on 16 vCPUs (AMD EPYC)."]}}